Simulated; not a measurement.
{"formula": "FeSe2", "space_group": "Pnnm", "property": "sound speeds, the Debye temperature, and rough estimates of the thermal conductivity", "method": {"name": "Christoffel's equation for sound, starting from the crystal as relaxed in optB88-vdW", "program": "VASP 6.6.1", "run_in": "optB88-vdW", "by_quantity": ["Debye temperature, longitudinal speed of sound, transverse speed of sound: optB88-vdW, from the elastic constants"], "in_general": "The elastic constants, from strained cells in the ground state's own method, give the speeds and the Debye temperature. Cahill's model gives the conductivity of a glass, and Slack's formula a rough one for the crystal, with no scattering calculated and the anharmonicity guessed from Poisson's ratio. In our test on 51 measured crystals, with r²SCAN's elastic constants, Slack's was typically off by a factor of 2.6, either way. The ground state's own program gives the stresses. Our own scripts fit the elastic constants to them, and apply the published formulas."}, "values": {"longitudinal_sound_speed_of_a_polycrystal_in_km/s": 5.83, "shear_sound_speed_of_a_polycrystal_in_km/s": 3.59, "Debye_mean_of_the_sound_speeds_in_km/s": 3.94, "highest_sound_speed_in_any_direction_in_km/s": 6.33, "lowest_sound_speed_in_any_direction_in_km/s": 3.14, "acoustic_impedance_of_a_polycrystal_in_MRayl": 40.9, "Debye_temperature_from_the_elastic_constants_in_K": 458, "least_lattice_thermal_conductivity_at_300_K_by_Cahill's_model_in_W/(m_K)": 0.97, "lattice_thermal_conductivity_at_300_K_by_Slack's_formula_in_W/(m_K)": 36.3}, "structure": {"cell": {"a": 4.835, "b": 5.807, "c": 3.604}, "sites": [["Fe", "2a", 0, 0, 0], ["Se", "4g", 0.2179, 0.3668, 0]], "relaxed_in": "optB88-vdW", "starting_structure": "a measured one from the Crystallography Open Database"}, "notes_on_the_results": {"notes": ["Sound, from the elastic constants by VASP's optB88-vdW: in a polycrystal 5.83 km/s lengthwise and 3.59 in shear, from a bulk modulus of 118 GPa, a shear modulus of 90.4 GPa and a density of 7.02 g/cm³. Its acoustic impedance is 40.9 MRayl.", "The three waves' speeds in km/s are 5.54, 3.94 and 3.76 along a; 6.33, 3.94 and 3.14 along b; 5.70, 3.76 and 3.14 along c. Over all directions they range from 3.14 to 6.33.", "Debye temperature: 458 K, from a mean speed of 3.94 km/s, which is over the single crystal's directions and weights the slowest waves most.", "Cahill's model gives 0.97 W/(m K) at 300 K for the conductivity that its lattice would have as a glass, which is roughly the least that it could have.", "Slack's formula gives 36 W/(m K) at 300 K, for 6 atoms in the primitive cell and a Grüneisen parameter of 1.27, which is only guessed from Poisson's ratio, 0.20. No scattering of phonons was calculated."]}, "run_times": {"this_calculation": ["The learned potential PET-OMat, finite-difference Hessian to precondition DFT's relaxation, 6 runs (6 atoms): 10 to 12 s each on 4 vCPUs (AMD EPYC), summing to 66 s.", "VASP, optB88-vdW relaxation in a fixed cell for the elastic constants, 6 runs (6 atoms, 3,192 k-points): from 7.7 min to 14 min (both of those: 3 steps) on 16 vCPUs, summing to 67 min.", "Together these used 18 vCPU-hours."]}}